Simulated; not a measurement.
{"material": "amorphous Si₇₄C₁₃N₁₃ at 2.398 g/cm³", "family": "covalent amorphous films", "design": {"base": "Si", "second": "N", "second_percent": 13, "third": "C", "third_percent": 13, "fourth": null, "fourth_percent": 0, "packing": 96}, "nominal_atomic_percent": {"C": 13.0, "N": 13.0, "Si": 74.0}, "method": "One cell of this glass, which learned potentials quenched from the melt and DFT then relaxed. One cell's values scatter about the glass's. Springs hindered gas molecules from forming while it was hot, and where there is Si they also hinder any O from bonding to C or H. The density is an input. So fast a quench leaves far more dangling bonds than a real film has, and the composition may really crystallise or unmix. VASP then calculated the cells in r²SCAN+rVV10 at one k-point, without spin. A cell counts as relaxed if no force is over 0.15 eV/Å. A learned potential proposes how the ions follow a strain or a field, and directions in which it slides are pinned. That can leave one cell's modulus a fifth too high. The moduli are Voigt's averages, an upper bound. Neighbours are counted within 0.4 Å of the sum of their covalent radii but not across four-membered rings, and their means are over the atoms other than hydrogen. The mean bond length averages each kind of bond's median, and leaves out bonds to hydrogen. The formation energy is from the elements' crystals and molecules, whose runs had their own cutoff and k-meshes, with no correction. The electrons' responses are plain r²SCAN's. The spectrum is of independent electrons on a finer mesh, with the empty bands raised by HSE06's shift. The index is at 633 nm, from ε∞ in a finite field, with that spectrum's dispersion. A defect's absorption can pull a cell's index below √ε∞.", "check_against_measurements": {"summary": "Against measurements on deposited films, at their measured densities, this method's mean error, and its root-mean-square error in a change, were: Young's modulus 15% high and 31% (9 cases, and 4 with no value); index 31% high and 76% (10 cases, and 7 with no value); dielectric constant κ 4% low and 23% (13 cases, and 1 with no value). Over amorphous materials of all sorts, they were 1% high and 2% for 50 bond lengths, and 1% high and 13% for 53 coordination numbers. The index did no better than predicting no change. No formation energy or thermal conductivity was compared.", "properties": {"Young's modulus": {"bar": "missed, with an error in a change of 31%, against a bar of 22% and 143% for predicting no change", "least_change_taken_as_resolved": "37%"}, "dielectric constant κ": {"bar": "missed, with an error in a change of 23%, against a bar of 15% and 40% for predicting no change", "least_change_taken_as_resolved": "27%"}, "mean bond length": {"bar": "missed, with an error in a change of 2.7% among films, against a bar of 2% and 22% for predicting no change", "least_change_taken_as_resolved": "4%"}, "mean coordination number": {"bar": "missed, with an error in a change of 13% (15% among films), against a bar of 10% and 69% for predicting no change", "least_change_taken_as_resolved": "17%"}}, "failed": {"refractive index": "an error in a change of 76%, against a bar of 3.5% and 18% for predicting no change"}}, "atoms_in_the_cell": {"C": 13, "N": 14, "Si": 76}, "density_g_per_cm3": 2.398, "youngs_modulus_gpa": 130.616, "mean_coordination": 3.786, "mean_bond_length_angstrom": 2.138, "formation_energy_ev_per_atom": 0.026, "pressure_gpa": -5.117, "bulk_modulus_gpa": 75.669, "shear_modulus_gpa": 53.871, "hse06_gap_between_levels_at_gamma_ev": 0.258, "failures": ["It gave no response to a field. Its gap in r²SCAN is under 0.25 eV, which is too narrow for a finite field."], "structure_from_the_learned_potential": {"cubic_cell_side_angstrom": 11.986, "positions_angstrom": {"C": [[9.3, 3.854, 9.331], [8.669, 1.016, 11.014], [6.126, 10.649, 6.835], [9.041, 10.292, 0.448], [11.819, 11.023, 1.53], [9.512, 10.615, 3.416], [7.253, 6.296, 9.327], [4.435, 5.011, 2.334], [11.777, 5.262, 10.848], [7.922, 3.845, 2.054], [7.462, 6.194, 6.121], [7.222, 6.419, 0.723], [7.849, 10.516, 9.394]], "N": [[8.215, 8.437, 7.318], [5.585, 8.508, 8.238], [4.966, 5.658, 7.677], [10.717, 3.684, 2.822], [10.025, 3.298, 0.185], [9.63, 1.14, 1.862], [11.125, 6.379, 3.697], [6.376, 3.397, 8.538], [11.747, 8.834, 7.617], [9.517, 6.417, 10.951], [11.846, 0.911, 3.737], [4.49, 6.713, 10.22], [9.985, 6.373, 8.181], [7.453, 3.84, 11.104]], "Si": [[0.044, 8.692, 10.999], [1.854, 1.132, 8.928], [9.024, 1.268, 7.116], [4.749, 4.082, 8.467], [10.996, 6.74, 11.79], [2.672, 9.931, 2.497], [1.381, 6.382, 8.169], [3.533, 1.91, 3.613], [0.372, 3.773, 2.099], [11.118, 10.333, 7.012], [7.892, 9.516, 11.057], [6.866, 1.715, 8.259], [5.582, 5.895, 6.053], [3.006, 9.888, 9.507], [10.385, 0.297, 10.361], [10.392, 2.92, 8.11], [4.47, 6.813, 2.6], [1.564, 5.72, 10.412], [9.539, 2.922, 1.796], [3.872, 5.047, 10.571], [5.687, 9.553, 0.017], [7.163, 0.258, 10.08], [3.978, 8.266, 10.896], [11.672, 3.623, 11.723], [7.962, 7.959, 5.611], [2.767, 11.819, 10.858], [10.218, 5.454, 9.696], [10.884, 10.544, 11.946], [7.046, 9.521, 8.011], [6.017, 0.536, 6.472], [11.285, 7.155, 7.302], [2.955, 10.896, 6.151], [2.25, 7.607, 2.035], [3.965, 9.624, 4.467], [10.263, 7.061, 2.113], [4.514, 4.109, 3.934], [4.066, 7.262, 4.868], [7.485, 4.39, 9.454], [8.904, 2.894, 10.945], [10.694, 0.037, 2.695], [0.942, 5.945, 3.208], [8.929, 9.268, 2.089], [7.775, 11.323, 3.869], [6.879, 4.491, 0.588], [1.953, 7.628, 11.779], [6.603, 0.16, 1.924], [11.567, 3.645, 6.128], [6.421, 7.911, 1.626], [11.696, 1.332, 5.453], [5.514, 6.863, 8.834], [0.382, 9.724, 2.844], [8.575, 0.237, 0.725], [10.768, 9.795, 4.624], [10.408, 7.531, 5.042], [1.715, 4.482, 6.766], [7.95, 7.05, 11.028], [10.422, 4.692, 4.229], [6.35, 9.845, 5.092], [3.849, 1.07, 5.815], [3.097, 2.667, 7.495], [8.316, 6.759, 7.817], [7.026, 3.375, 3.746], [7.713, 1.355, 5.038], [11.89, 2.055, 9.819], [8.099, 5.224, 4.63], [4.664, 4.045, 0.8], [1.595, 11.743, 1.205], [5.098, 11.899, 11.675], [4.836, 1.603, 1.549], [2.577, 5.443, 4.845], [1.026, 8.665, 8.818], [0.926, 11.874, 6.979], [9.444, 11.266, 8.45], [8.281, 5.785, 2.252], [1.275, 1.606, 2.813], [4.533, 9.905, 7.697]]}}, "structure_relaxed_by_dft": {"cubic_cell_side_angstrom": 11.986, "positions_angstrom": {"C": [[9.299, 3.873, 9.324], [8.648, 1.052, 10.98], [6.117, 10.655, 6.815], [8.984, 10.343, 0.425], [11.756, 10.985, 1.518], [9.452, 10.626, 3.421], [7.247, 6.317, 9.321], [4.601, 4.954, 2.443], [11.791, 5.3, 10.841], [7.963, 3.859, 2.049], [7.46, 6.164, 6.113], [7.253, 6.445, 0.726], [7.816, 10.553, 9.383]], "N": [[8.209, 8.444, 7.298], [5.575, 8.505, 8.22], [4.939, 5.637, 7.69], [10.746, 3.682, 2.801], [10.047, 3.308, 0.159], [9.647, 1.148, 1.831], [11.203, 6.38, 3.691], [6.372, 3.42, 8.543], [11.759, 8.812, 7.597], [9.518, 6.419, 10.958], [11.845, 0.882, 3.73], [4.495, 6.714, 10.238], [9.987, 6.398, 8.202], [7.462, 3.884, 11.112]], "Si": [[0.048, 8.716, 10.957], [1.837, 1.091, 8.941], [9.012, 1.274, 7.132], [4.733, 4.077, 8.501], [10.991, 6.779, 11.78], [2.495, 9.709, 2.551], [1.401, 6.344, 8.097], [3.505, 1.922, 3.706], [0.401, 3.732, 2.086], [11.109, 10.317, 7.02], [7.854, 9.531, 11.031], [6.87, 1.747, 8.241], [5.568, 5.789, 6.046], [3.038, 9.914, 9.515], [10.359, 0.326, 10.329], [10.378, 2.935, 8.079], [4.583, 6.778, 2.647], [1.559, 5.793, 10.376], [9.567, 2.934, 1.772], [3.847, 5.064, 10.59], [5.673, 9.541, 0.02], [7.11, 0.29, 10.056], [3.984, 8.281, 10.891], [11.695, 3.636, 11.686], [7.907, 7.953, 5.604], [2.734, 11.788, 10.896], [10.215, 5.465, 9.7], [10.85, 10.565, 11.91], [7.042, 9.539, 7.993], [6.005, 0.547, 6.469], [11.282, 7.136, 7.275], [2.918, 10.836, 6.177], [2.402, 7.424, 1.981], [3.879, 9.56, 4.477], [10.44, 7.269, 2.106], [4.609, 4.101, 4.086], [4.093, 7.229, 4.901], [7.48, 4.423, 9.454], [8.903, 2.921, 10.929], [10.681, 0.029, 2.688], [1.011, 5.9, 3.212], [8.923, 9.314, 2.049], [7.727, 11.325, 3.896], [6.908, 4.524, 0.61], [1.958, 7.689, 11.77], [6.682, 0.422, 2.027], [11.562, 3.612, 6.089], [6.458, 7.939, 1.654], [11.558, 1.267, 5.46], [5.506, 6.86, 8.83], [0.141, 9.516, 2.743], [8.572, 0.282, 0.687], [10.715, 9.803, 4.642], [10.416, 7.512, 5.042], [1.7, 4.416, 6.742], [7.953, 7.065, 11.011], [10.454, 4.708, 4.199], [6.276, 9.835, 5.059], [3.827, 1.012, 5.855], [3.087, 2.624, 7.534], [8.315, 6.758, 7.818], [7.077, 3.368, 3.733], [7.737, 1.377, 5.057], [11.879, 2.07, 9.791], [8.125, 5.264, 4.593], [4.67, 4.046, 0.858], [1.584, 11.608, 1.262], [5.116, 11.909, 11.694], [4.753, 1.612, 1.605], [2.574, 5.427, 4.863], [1.079, 8.652, 8.766], [0.903, 11.859, 6.98], [9.432, 11.273, 8.433], [8.384, 5.843, 2.235], [1.283, 1.557, 2.838], [4.535, 9.917, 7.706]]}}, "run_times": ["melt and quenches on learned NEPs in LAMMPS, and an anneal on PET-MAD-S 1.6, 6 runs (97 to 103 atoms): 2,041 to 3,429 s each on 4 vCPUs (AMD EPYC, Intel Xeon).", "r²SCAN+rVV10 relaxation in VASP, 6 runs (97 to 103 atoms): 375 to 1,212 s each on 16 vCPUs (AMD EPYC, Intel Xeon).", "r²SCAN response to a field in VASP, with no result, 3 runs: 51 to 83 s each on 16 vCPUs (AMD EPYC).", "r²SCAN+rVV10 elastic constants in VASP, 6 runs (97 to 103 atoms): 799 to 1,373 s each on 16 vCPUs (AMD EPYC).", "HSE06 levels in VASP, 4 runs (97 to 103 atoms): 86 to 157 s each on 16 vCPUs (AMD EPYC).", "r²SCAN optical spectrum in VASP, 4 runs (97 to 103 atoms): 417 to 674 s each on 16 vCPUs (AMD EPYC).", "r²SCAN response to a field in VASP (103 atoms): 3,494 s on 16 vCPUs (AMD EPYC).", "a step, with no result: 9,204 s on 16 vCPUs (AMD EPYC).", "r²SCAN+rVV10 force constants in VASP (103 atoms): 518 s on 16 vCPUs (Intel Xeon)."]}